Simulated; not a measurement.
{"formula": "AuAs3Te4", "space_group": "I4/mmm", "property": "optical response and colour of a metal", "method": {"name": "r²SCAN+rVV10", "program": "dft", "known_error": "In our tests on 21 metals, its reflectance near 633 nm missed the measured one by 4 percentage points in the median, but by 19 to 28 in copper, TiN and AuAl₂, and in an earlier test by 38 in VN."}, "notes": ["The spectrum is that of independent particles, without local fields or spin–orbit coupling. The free electrons' damping isn't calculated, but taken as 0.1 eV. The transitions between bands are smeared by 0.1 eV, and their lifetimes, which would smooth peaks and dips, are left out.", "A reflectance is a flat surface's at normal incidence, and the colour is that of its mirror reflection in daylight. They and ε are means over polarisations. The film is free-standing and has that mean ε, and the sunlight is AM1.5G. The sphere is far smaller than the wavelength, and a value for a range is a mean over photon energy.", "The lowest plasmon is taken as the first energy at which ε₁ rises through zero with an ε₂ under 2, or under 5 if that zero is sharp. The strongest peak of energy loss can lie far higher. Over 8 eV ε₁ often grazes zero, so the plasmon can be many eV wide, and another zero could have counted. Its energy hasn't been tested against measurement."], "values": {"unscreened_plasma_energy_of_free_electrons_eV": 8.8, "least_unscreened_plasma_energy_over_polarisations_eV": 6.82, "polarisation_of_plasmon_and_onset": "across c", "lowest_plasmon_eV": 18.13, "interband_onset_eV": null, "reflectance_percent": {"450 nm": 88, "550 nm": 88, "633 nm": 88, "650 nm": 87}, "permittivity_at_633_nm": {"ε1": -37, "ε2": 17}, "interband_ε2": {"0.5 eV": 191, "0.75 eV": 78, "1 eV": 32, "1.25 eV": 24, "1.5 eV": 22, "2 eV": 15, "3 eV": 4.0, "5 eV": 1.7}, "plasmonic_quality_−ε1/ε2_at_633_nm": 2.2, "colour_CIELAB": {"L*": 95, "a*": 0, "b*": 0, "C*": 0}, "sunlight_absorbed_by_an_opaque_piece_percent": 10, "daylight_through_a_10_nm_film_percent": 16, "width_of_hyperbolic_range_eV": 0.0, "absorption_of_a_small_sphere_in_water_um2_per_um3": {"400 to 700 nm": 4.9, "700 to 1350 nm": 0.98}, "mean_interband_ε2_from_800_to_2500_nm": 58}, "structure": {"cell": {"a": 5.827, "c": 11.642}, "sites": [["Au", "2a", 0, 0, 0], ["As", "2b", 0, 0, 0.5], ["As", "4d", 0, 0.5, 0.25], ["Te", "4c", 0, 0.5, 0], ["Te", "4e", 0, 0, 0.2479]], "relaxed_in": "r²SCAN+rVV10", "starting_structure": "a calculated one from the Alexandria database"}, "ground_state": {"method": "r²SCAN+rVV10", "program": "dft", "energy_above_hull_meV_per_atom": 99, "magnetic_order": "none"}, "notes_on_the_results": {"notes": ["The free electrons' plasma energy is 8.80 eV (9.6 across c and 6.8 along c). The plasmon is given for light polarised across c, where the crystal conducts best. That polarisation's ε₁ first rises through zero at 6.25 eV, but with an ε₂ of 2.5 that is too damped to count as a plasmon. With such a loss a zero counts only if its width is under a fifth of its energy, and this one's width is 1.42 eV. The lowest zero that is sharp, or has little loss, is the plasmon at 18.13 eV.", "For light polarised across c, the ε₂ of the transitions between bands is already over 1 at 0.3 eV, the lowest energy that is looked at, so no onset is given. A clear window, in which it stays under 1 just above the plasmon, is looked for only where the plasmon lies under 5 eV.", "At 633 nm, depending on the polarisation, it reflects 87% across c and 90% along c, a contrast of 3 points.", "The absorption of a small sphere of it in water has no strong, clear peak between 0.5 and 5 eV, but rises to 299 μm² per μm³ by 5 eV. The sphere's plasmon needs ε₁ near −3.5 and a small ε₂.", "From 6.25 eV to 6.32 eV, ε₁ is negative for one polarisation and positive for another, and that is the widest of several such stretches. But to count as hyperbolic it has to be larger in size than ε₂ in both, and no such range is 0.05 eV wide. Within that stretch it comes nearest at 6.28 eV, where ε is 0.11 + 2.5i across c and −0.12 + 2.1i along c."]}, "run_times": {"this_property": ["r²SCAN+rVV10 single point with independent-particle optics (8 atoms, 288 k-points, 144-point k-mesh for the optics, 123 bands, k·p interpolation between the k-points): 93 s on 4 vCPUs (AMD EPYC)."]}}